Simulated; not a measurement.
{"formula": "PbI2", "space_group": "P3m1", "property": "electric field gradients and quadrupole couplings", "method": {"name": "r²SCAN+rVV10", "program": "dft", "known_error": "In our tests on 74 crystals, 83 quadrupole couplings of various elements lay typically 10% from the measured ones, and within 25% four times in five, though small ones can be far off."}, "notes": ["The gradients are for atoms at rest. Vzz is the tensor's principal value of largest size. A coupling is the size of eQVzz/h, for the isotope's tabulated quadrupole moment Q (Stone, IAEA, INDC(NDS)-0833, 2021). A site's number counts its element's sites in the structure's order.", "Spin–orbit coupling is left out, which can move the gradients at and beside Pb and I. In our tests it moved some heavy elements' by next to nothing, and Bi's in Bi₂Se₃ by over half.", "We haven't compared a gradient at Pb1, Pb2 and Pb3 with measurement, so the known error doesn't cover it.", "The remaining notes are on the crystal's structure and ground state.", "Without spin–orbit coupling, the gap in r²SCAN+rVV10 of a halide of Tl or Pb is typically about 10% too narrow.", "With spin–orbit coupling a gap in r²SCAN+rVV10 is usually too narrow, so it needn't be nearer the real one than the gap without."], "structure": {"cell": {"a": 4.56, "c": 21.182}, "sites": [["Pb", "1a", 0, 0, 0], ["Pb", "1a", 0, 0, 0.3329], ["Pb", "1b", "1/3", "2/3", 0.6665], ["I", "1a", 0, 0, 0.5776], ["I", "1b", "1/3", "2/3", 0.244], ["I", "1b", "1/3", "2/3", 0.9112], ["I", "1c", "2/3", "1/3", 0.0888], ["I", "1c", "2/3", "1/3", 0.4217], ["I", "1c", "2/3", "1/3", 0.7553]], "relaxed_in": "r²SCAN+rVV10", "starting_structure": "a measured one from the Crystallography Open Database"}, "values": {"sites": {"Pb1": {"Vzz_1e21_V_per_m2": 1.53, "asymmetry": 0.0}, "Pb2": {"Vzz_1e21_V_per_m2": 1.52, "asymmetry": 0.0}, "Pb3": {"Vzz_1e21_V_per_m2": 1.54, "asymmetry": 0.0}, "I1": {"Vzz_1e21_V_per_m2": 1.18, "asymmetry": 0.0, "Vzz_axis": "along c", "isotope": "127I", "quadrupole_coupling_size_MHz": 19.6, "highest_NQR_line_MHz": 5.89}, "I2": {"Vzz_1e21_V_per_m2": 1.09, "asymmetry": 0.0, "Vzz_axis": "along c", "isotope": "127I", "quadrupole_coupling_size_MHz": 18.1, "highest_NQR_line_MHz": 5.44}, "I3": {"Vzz_1e21_V_per_m2": 1.17, "asymmetry": 0.0, "Vzz_axis": "along c", "isotope": "127I", "quadrupole_coupling_size_MHz": 19.5, "highest_NQR_line_MHz": 5.86}, "I4": {"Vzz_1e21_V_per_m2": 1.09, "asymmetry": 0.0, "Vzz_axis": "along c", "isotope": "127I", "quadrupole_coupling_size_MHz": 18.1, "highest_NQR_line_MHz": 5.42}, "I5": {"Vzz_1e21_V_per_m2": 1.26, "asymmetry": 0.0, "Vzz_axis": "along c", "isotope": "127I", "quadrupole_coupling_size_MHz": 21.0, "highest_NQR_line_MHz": 6.3}, "I6": {"Vzz_1e21_V_per_m2": 1.26, "asymmetry": 0.0, "Vzz_axis": "along c", "isotope": "127I", "quadrupole_coupling_size_MHz": 21.0, "highest_NQR_line_MHz": 6.31}}}, "ground_state": {"method": "r²SCAN+rVV10", "program": "dft", "energy_above_hull_meV_per_atom": 0, "magnetic_order": "none"}, "notes_on_the_results": {"notes": ["By Löwdin's projections, I1's p orbital along the axis of Vzz holds 1.76 electrons, and the two across it 1.75 each on average; I5's p orbital along the axis of Vzz holds 1.76 electrons, and the two across it 1.75 each on average; I6's p orbital along the axis of Vzz holds 1.76 electrons, and the two across it 1.75 each on average. These counts move charge from anions to cations, so they compare only between sites with like neighbours, and to about 0.03 electron. In our tests an imbalance of under 0.2 electron followed the gradient poorly."]}, "run_times": {"this_property": ["r²SCAN+rVV10 single point with electric field gradients (9 atoms, 144 k-points): 43 s on 4 vCPUs (AMD EPYC).", "r²SCAN+rVV10 single point (9 atoms, 144 k-points): 49 s on 4 vCPUs (AMD EPYC).", "Together these used 6.1 vCPU-minutes."]}}